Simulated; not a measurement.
{"material": "amorphous Ta₂O₅", "defect": "Te in place of Ta", "method": "These results are calculated by density functional theory, in the hybrid HSE06 unless a key names another functional. The film is modelled by 6 periodic cells, with no surface, which were chosen from 8 for a low energy and a wide gap. First the learned potential PET-MAD-S 1.6 quenched them from the melt at about 70 K/ps, with springs to keep hot anions from pairing. r²SCAN then aged each by keeping whichever of over 100 local disturbances lowered it, and r²SCAN+rVV10 relaxed it to zero stress. Plain r²SCAN then relaxed its atoms once more. Each site is a random Ta atom of a cell. The film only relaxes about the defect, and isn't melted or annealed with it, so an impurity that was there during growth may be bonded otherwise. Our plane-wave PAW DFT code relaxed each charge at fixed volume and spin, first in r²SCAN (500 eV) from distorted starts and from the neighbouring charges' structures, and then in HSE06 (450 eV) from the best of those, at Γ. Spin–orbit coupling and zero-point motion are left out. Charged cells have Kumagai and Oba's correction, and vertical levels that of Gake et al., both in our own code, with the film's dielectric constants from perturbation theory in r²SCAN, at Γ in one to three of its cells.", "known_error": "In our tests, mostly on vacancies, H and main-group guests in oxides and nitrides, a site's thermodynamic level in HSE06 moved by 0.05 eV in VASP at the same structures (root mean square), by 0.2 in a cell four times as large, and by 0.2 with 60% more starts, which moved a mean of six sites by 0.1. Most hardly moved, and a few by 1 eV or more. Those starts moved HSE06's vertical levels by 0.4 eV, and formation energies in both HSE06 and r²SCAN by 0.2, apart from two sites in Si₃N₄. Where we compared them, HSE06's gaps of such cells lay from about 1.5 eV under measured ones (SiO₂ and AlN) to about 1 over (Nb₂O₅), so whether a level near an edge is in a real film's gap isn't settled.", "check_against_measurements": "In HSE06, eleven vertical levels in amorphous oxides were 0.9 eV from measured absorption, photoemission and detrapping energies (root mean square), which misses our bar of 0.6, though an absorption also has the attraction that these leave out. The error in a change was 1.2 eV, against 2.1 for predicting none. HSE06's thermodynamic levels in two silicate glasses failed against redox potentials in melts: under 80% of pairs were in order, and changes were worse than predicting none. A melt compensates each charge and these cells don't, and the errors follow the defect's charge, by about 1 eV for each unit.", "definitions": "A level is the Fermi level at which two relaxed charges are equal in energy, whatever barrier lies between them. A vertical level keeps the atoms of its first charge, and has no attraction between electron and hole. Each method's edges are its own highest filled and lowest empty levels of the same cell with nothing added. They can be tail states, and they and the film's own traps can lie on the miscoordinated atoms that a fast quench leaves. U is the level at which a charge gains an electron less that at which it loses one. It is given only at sites where every carrier is on or beside the defect, and the spin on the Te changes in both steps with no bond between anions made or broken, so its mean needn't be the difference of the mean levels. A carrier counts as spread if under about half of it lies in a sphere of 15 atoms' volume. So small a cell can't hold a shallow, hydrogen-like state. A state with no unpaired electron is spin-restricted. Each method has its own state of each charge, which is the lowest that it found, except that one with a spread carrier has to be 0.7 eV lower to count, and one with a carrier trapped elsewhere 0.5 eV. Charges that weren't tried can be lower, as the film itself can trap further carriers. A bond is any contact within 0.45 Å of the covalent radii's sum that no third atom bridges at over 80°. Formation energies have the Fermi level at the method's own valence edge, and exchange atoms with trigonal Te and bcc Ta. They leave out what the glass itself gained, where undoing the defect shows a gain. If the Te held all the change, its formal valence would be the charge plus 5. An atom's spin or share is that in its Voronoi cell.", "charges_tried": ["+1", "0", "−1"], "site": "2 of 6", "place_angstrom": [0.24, 5.82, 4.24], "bonds_of_the_Ta_that_was_there_in_r2scan": "O at 1.81, O at 1.96, O at 2.01, O at 2.03, O at 2.06, O at 2.14 Å", "the_host_cells_atoms_by_number_of_bonds_in_r2scan": {"O": {"2": 39, "3": 36}, "Ta": {"5": 3, "6": 19, "7": 7, "8": 1}}, "structure_before_relaxing_made_from_the_r2scan_host": {"lattice_angstrom": [[10.972, 0.326, 0.178], [0.326, 10.692, 0.306], [0.178, 0.302, 11.403]], "positions_angstrom": {"O1": [9.12, 1.11, 5.41], "O2": [6.64, 9.66, 9.04], "O3": [6.94, 6.23, 7.43], "O4": [2.41, 11.3, 6.2], "O5": [-0.69, 6.85, 5.86], "O6": [0.71, 10.57, 8.87], "O7": [4.7, 2.61, 10.35], "O8": [5.0, 7.22, 8.99], "O9": [5.05, 10.96, 4.93], "O10": [4.13, 5.21, 5.41], "O11": [1.78, 2.2, 9.85], "O12": [7.24, 2.14, 0.61], "O13": [6.12, 8.64, 3.87], "O14": [2.3, 6.56, 7.61], "O15": [3.1, 6.68, 10.69], "O16": [1.21, -0.17, 0.06], "O17": [9.2, 5.9, 4.28], "O18": [11.85, 8.94, 10.78], "O19": [10.72, 2.73, 11.84], "O20": [6.11, 3.66, 3.48], "O21": [3.36, 7.73, 4.37], "O22": [10.75, 1.38, 3.61], "O23": [0.74, 7.41, 3.54], "O24": [1.09, 4.45, 0.43], "O25": [10.9, 8.22, 8.24], "O26": [6.83, 5.93, 4.72], "O27": [7.34, 10.65, 6.46], "O28": [9.76, 2.86, 9.66], "O29": [2.49, 4.42, 9.53], "O30": [5.36, 8.13, 11.57], "O31": [5.08, 6.54, 2.51], "O32": [4.83, 9.87, 7.11], "O33": [9.37, 0.71, 1.64], "O34": [8.5, 4.32, 6.14], "O35": [7.92, 8.31, 6.05], "O36": [9.06, 9.84, 4.25], "O37": [0.17, 4.16, 8.31], "O38": [1.68, 2.04, 1.8], "O39": [10.62, 2.53, 6.91], "O40": [9.73, 5.13, 11.0], "O41": [7.64, 4.14, 8.94], "O42": [5.32, 7.67, 6.09], "O43": [-1.21, 10.54, 10.7], "O44": [2.3, 7.06, 1.43], "O45": [9.37, 5.84, 7.84], "O46": [1.03, 5.11, 5.94], "O47": [9.27, 8.24, 10.52], "O48": [0.05, 4.51, 2.79], "O49": [8.17, 2.11, 7.61], "O50": [3.13, 0.96, 8.37], "O51": [4.05, 9.06, 2.14], "O52": [7.53, 6.54, 10.31], "O53": [1.52, 9.93, 2.88], "O54": [2.13, 5.14, 3.78], "O55": [3.35, 3.11, 3.4], "O56": [2.87, 3.1, 7.06], "O57": [10.34, 6.9, 1.13], "O58": [4.72, 1.64, 1.7], "O59": [1.23, 2.74, 4.7], "O60": [5.44, 5.37, 10.97], "O61": [3.26, 9.29, 9.56], "O62": [6.61, 10.23, 1.36], "O63": [3.38, 4.55, 1.39], "O64": [5.05, 10.72, 10.9], "O65": [4.38, 2.5, 5.35], "O66": [4.72, 4.62, 8.47], "O67": [7.19, 1.25, 9.94], "O68": [7.52, 7.62, 1.45], "O69": [7.94, 5.13, 1.75], "O70": [11.21, 10.17, 6.13], "O71": [0.66, 6.06, 9.71], "O72": [6.82, 1.14, 3.43], "O73": [8.72, 3.01, 3.49], "O74": [9.09, 10.19, 8.16], "O75": [5.35, 1.66, 7.69], "Ta76": [2.46, 8.34, 2.86], "Ta77": [4.45, 6.31, 12.17], "Ta78": [7.82, 4.61, 3.48], "Ta79": [5.12, 9.08, 9.89], "Ta80": [0.33, 6.09, 7.58], "Ta81": [2.77, 3.79, 5.21], "Ta82": [5.98, 8.61, 1.94], "Ta83": [0.95, 6.64, -0.04], "Ta84": [8.39, 6.34, 6.15], "Ta85": [1.78, 3.88, 2.24], "Ta86": [0.42, 0.71, 1.55], "Ta87": [5.6, 1.16, 0.05], "Ta88": [11.29, 4.23, 10.46], "Ta89": [8.83, 1.56, -0.27], "Ta90": [9.37, 9.85, 6.15], "Ta91": [8.78, 6.74, 11.74], "Ta92": [8.68, 1.03, 3.46], "Ta93": [0.26, 1.14, 5.36], "Ta94": [10.26, 9.46, 9.58], "Ta95": [5.11, 2.06, 3.51], "Ta96": [3.45, 2.87, 8.94], "Ta97": [7.32, 11.47, 8.37], "Ta98": [3.45, 6.04, 8.92], "Ta99": [6.5, 5.53, 9.11], "Ta100": [6.09, 9.38, 5.7], "Ta101": [3.84, 0.93, 6.44], "Ta102": [4.97, 6.63, 4.59], "Ta103": [2.15, 10.82, 9.91], "Ta104": [9.28, 3.69, 7.79], "Te105": [0.24, 5.82, 4.24]}}, "gap_in_hse06_ev": 4.84, "gap_in_r2scan_ev": 3.73, "levels": [{"charges": "+1/0", "above_valence_edge_in_hse06_ev": 3.08, "below_conduction_edge_in_hse06_ev": 1.77, "above_valence_edge_in_r2scan_ev": 2.19}, {"charges": "0/−1", "above_valence_edge_in_hse06_ev": 1.45, "below_conduction_edge_in_hse06_ev": 3.4, "above_valence_edge_in_r2scan_ev": 0.88}, {"charges": "+1/−1", "above_valence_edge_in_hse06_ev": 2.26, "below_conduction_edge_in_hse06_ev": 2.58, "above_valence_edge_in_r2scan_ev": 1.54}], "vertical_levels": [{"from_charge": "+1", "to_charge": "0", "above_valence_edge_in_hse06_ev": 4.5, "below_conduction_edge_in_hse06_ev": 0.35}, {"from_charge": "0", "to_charge": "+1", "above_valence_edge_in_hse06_ev": 1.35, "below_conduction_edge_in_hse06_ev": 3.5}, {"from_charge": "0", "to_charge": "−1", "above_valence_edge_in_hse06_ev": 3.39, "below_conduction_edge_in_hse06_ev": 1.45}, {"from_charge": "−1", "to_charge": "0", "above_valence_edge_in_hse06_ev": 0.38, "below_conduction_edge_in_hse06_ev": 4.46}], "u_by_charge_in_hse06_ev": {"0": -1.63}, "states_in_hse06": [{"charge": "+1", "unpaired_electrons": 0, "lowest_of_the_charges_tried_at_fermi_levels": "below 2.26 eV", "formation_energy_in_r2scan_ev": 6.32, "correction_included_in_hse06_ev": 0.06, "bonds_of_the_added_Te": "O at 1.80, O at 1.85, O at 1.86, O at 1.89, O at 1.97 Å", "other_minima": [{"uncorrected_energy_over_this_in_hse06_ev": 0.21, "unpaired_electrons": 0}], "unpaired_electrons_tried_in_either_method": [0], "starts": {"HSE06": 2, "r²SCAN": 8}, "largest_force_ev_per_angstrom": 0.014, "relaxed_positions_of_atoms_that_moved_over_0.15_angstrom": {"O3": [6.93, 6.37, 7.53], "O5": [-0.98, 7.34, 6.25], "O14": [2.22, 6.39, 7.55], "O17": [9.33, 6.05, 4.39], "O18": [11.83, 8.95, 10.95], "O25": [11.14, 8.33, 8.47], "O35": [7.75, 8.33, 5.93], "O46": [0.62, 5.31, 5.86], "O53": [1.37, 9.81, 2.81], "O69": [8.05, 5.16, 1.96], "Ta78": [7.85, 4.57, 3.67], "Ta80": [0.22, 6.26, 7.67], "Ta81": [2.89, 3.7, 5.16], "Ta84": [8.33, 6.47, 6.26], "Ta90": [9.43, 9.71, 6.19], "Te105": [0.25, 5.7, 4.08]}}, {"charge": "0", "unpaired_electrons": 1, "carriers": "on or beside the defect", "formation_energy_in_r2scan_ev": 8.51, "bonds_of_the_added_Te": "O at 1.84, O at 1.95, O at 2.06, O at 2.06, O at 2.20, O at 2.21 Å", "atoms_with_most_spin": [{"atom": "Te105", "spin": 0.26}, {"atom": "O46", "spin": 0.2, "from_the_added_atom_angstrom": 2.2, "bonds": "Ta at 2.01, Te at 2.20, Ta at 2.21 Å"}, {"atom": "O48", "spin": 0.13, "from_the_added_atom_angstrom": 1.9, "bonds": "Te at 1.95, Ta at 1.95 Å"}, {"atom": "O17", "spin": 0.12, "from_the_added_atom_angstrom": 2.1, "bonds": "Ta at 2.05, Te at 2.06, Ta at 2.13 Å"}], "unpaired_electrons_tried_in_either_method": [1], "starts": {"HSE06": 2, "r²SCAN": 12}, "largest_force_ev_per_angstrom": 0.02, "relaxed_positions_of_atoms_that_moved_over_0.15_angstrom": {"O17": [9.12, 6.02, 4.2], "O46": [1.2, 5.09, 6.05]}}, {"charge": "−1", "unpaired_electrons": 0, "carriers": "on or beside the defect", "lowest_of_the_charges_tried_at_fermi_levels": "above 2.26 eV", "formation_energy_in_r2scan_ev": 9.39, "correction_included_in_hse06_ev": 0.02, "bonds_of_the_added_Te": "O at 1.86, O at 1.91, O at 2.04, O at 2.09 Å", "unpaired_electrons_tried_in_either_method": [0, 2], "starts": {"HSE06": 1, "r²SCAN": 31}, "largest_force_ev_per_angstrom": 0.04, "relaxed_positions_of_atoms_that_moved_over_0.15_angstrom": {"O3": [7.43, 6.59, 7.63], "O4": [2.39, 11.29, 6.05], "O5": [-1.07, 7.6, 5.7], "O6": [0.73, 10.39, 8.86], "O8": [5.2, 7.32, 9.05], "O11": [1.92, 2.04, 9.96], "O13": [5.93, 8.65, 3.89], "O14": [2.45, 6.77, 7.83], "O15": [3.15, 6.54, 10.65], "O16": [1.16, -0.33, 0.07], "O17": [9.18, 6.07, 4.18], "O18": [11.89, 8.74, 10.72], "O23": [0.65, 7.36, 3.24], "O24": [1.12, 4.26, 0.43], "O25": [10.93, 7.92, 8.29], "O26": [6.83, 6.09, 4.75], "O28": [9.7, 2.74, 9.74], "O29": [2.73, 4.38, 9.15], "O34": [8.33, 4.38, 5.97], "O35": [7.63, 8.45, 5.95], "O37": [-0.03, 4.05, 8.47], "O40": [9.59, 5.08, 11.2], "O41": [7.96, 4.38, 8.89], "O43": [-1.18, 10.37, 10.63], "O45": [9.9, 5.76, 7.09], "O46": [1.6, 4.93, 6.38], "O50": [3.04, 0.77, 8.31], "O52": [7.5, 6.56, 10.57], "O56": [2.95, 2.82, 7.07], "O61": [3.29, 9.18, 9.67], "O66": [5.14, 4.86, 8.27], "O68": [7.55, 7.76, 1.57], "O69": [7.89, 5.24, 1.92], "O71": [0.7, 5.81, 9.82], "O74": [9.12, 10.06, 8.09], "O75": [5.27, 1.64, 7.84], "Ta78": [7.83, 4.62, 3.63], "Ta80": [0.65, 5.82, 7.82], "Ta84": [8.45, 6.64, 6.0], "Ta88": [10.99, 4.15, 10.62], "Ta89": [8.8, 1.36, -0.3], "Ta91": [8.74, 6.85, 11.94], "Ta94": [10.29, 9.28, 9.47], "Ta96": [3.45, 2.64, 9.0], "Ta98": [3.73, 6.03, 8.89], "Ta99": [6.71, 5.7, 9.1], "Ta103": [2.14, 10.67, 9.93], "Ta104": [9.22, 3.72, 7.53]}}]}